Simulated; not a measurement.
{"formula": "InAl7N8", "space_group": "Cm", "property": "a dopant's or impurity's charge states, levels and formation energy", "of": {"defect": "Mo on Al's site", "site": ["Al", "4b", 0.3373, 0.2498, 0.1753]}, "series": ["Guests on Al's site in InAl7N8 (Cm)", "Mo on Al's site in different crystals"], "results": {"r²SCAN": {"method": {"name": "r²SCAN supercell at one k-point, searched from several starting structures in PBEsol, corrected for its size, and set against HSE06's band edges, with the energies of the states that are stable or nearly so from a larger supercell of 128 atoms", "program": "VASP 6.6.1 for the supercells and the alignment of the band edges, and our DFT code for the host's permittivities, gap in HSE06 and competing phases, with our own scripts for the search, the relaxations and the size correction", "known_error": "As it's run here, against 33 measured levels of 4d and 5d metals on a site (21 in Si or Ge), this method was 0.18 eV off on average, or 14% of the gap (35% at worst), and mostly too high, where guessing mid-gap is 26% off. Any that it didn't find in the gap (5) count as at its edge. That passed our mark. The tests of the method as it's run here weren't blind: the calculation, and our rules for which values count, were refined after results on those cases had been seen, though nothing was fitted to them. Formation energies were checked only for 8 interstitial 3d metals in Si, and were 0.43 eV (16%) from measured ones on average, and mostly too low.", "formation_energies": "They are VASP's, all lowered by 0.08 eV, which is our DFT code's difference from it on single points at a charge of +1, each with its own elements. That is because VASP's PAW files here are lighter."}, "values": {"host_band_gap_in_HSE06_eV": 4.53, "stable_charges": [3, 2, 1, 0, -1], "transition_levels": [{"charges": "+3/+2", "above_valence_band_eV": 1.15, "below_conduction_band_eV": 3.38}, {"charges": "+2/+1", "above_valence_band_eV": 1.77, "below_conduction_band_eV": 2.76}, {"charges": "+1/0", "above_valence_band_eV": 3.53, "below_conduction_band_eV": 1.0}, {"charges": "0/-1", "above_valence_band_eV": 4.29, "below_conduction_band_eV": 0.24}], "formation_energy_with_fermi_level_at_valence_band_top_eV": {"+3": -3.13, "+2": -1.97, "+1": -0.2, "0": 3.33, "-1": 7.62, "-2": 12.48}, "formation_energy_with_fermi_level_in_mid_gap_eV": 2.06, "growth_for_these_energies": {"chemical_potentials_from_elements_at_0_K_eV": {"Mo": -1.11, "Al": -3.06}, "in_equilibrium_with": ["the phases into which the crystal would decompose, in its place", "elemental In", "solid InN from the Materials Project", "solid Al₂Mo₃N₆ (structure from our own calculations)", "solid AlN from the Materials Project"]}, "unpaired_electrons": {"+3": 0, "+2": 1, "+1": 2, "0": null, "-1": 4}, "capture_of_a_carrier": {"charge_before": 2, "captures": "electron", "zero_phonon_line_eV": 2.76, "relaxation_energy_eV": 0.63, "mean_phonon_energy_meV": 89, "huang_rhys_factor": 7.0, "classical_barrier_to_nonradiative_capture_eV": 1.81, "emission_peak_if_radiative_eV": 2.13, "emission_width_at_300_K_eV": 0.57}}, "bader_charges": {"method": "Bader's partition of r²SCAN's density in our DFT code, on VASP's structures and spins, in units of e. They are usually much smaller than formal charges.", "by_the_cell's_charge": {"+3": {"guest": 2.32, "atom_that_it_replaces": 2.5, "nearest_neighbours": [{"element": "N", "count": 4, "mean_charge": -1.83, "in_the_perfect_crystal": -2.38}]}, "+2": {"guest": 2.09, "atom_that_it_replaces": 2.5, "nearest_neighbours": [{"element": "N", "count": 4, "mean_charge": -1.94, "in_the_perfect_crystal": -2.38}]}, "+1": {"guest": 1.82, "atom_that_it_replaces": 2.5, "nearest_neighbours": [{"element": "N", "count": 4, "mean_charge": -2.04, "in_the_perfect_crystal": -2.38}]}, "0": {"guest": 1.49, "atom_that_it_replaces": 2.5, "nearest_neighbours": [{"element": "N", "count": 4, "mean_charge": -2.13, "in_the_perfect_crystal": -2.38}]}, "−1": {"guest": 1.13, "atom_that_it_replaces": 2.5, "nearest_neighbours": [{"element": "N", "count": 4, "mean_charge": -2.21, "in_the_perfect_crystal": -2.38}]}}}, "second_code": {"method": "Our DFT code repeated the stable states in r²SCAN as single points on VASP's structures and spins, with its own PAW files and its own energies of the elements. It then searched each for a lower electronic state, with the spin free and the atoms held. The structures, the band edges, any change in a larger supercell and any hydrogen-like estimate are taken from the first calculation, so those aren't checked.", "levels_above_valence_band": {"(+3/+2)": {"VASP_eV": 1.15, "dft_eV": 1.17, "difference_as_percent_of_the_gap": 0.4}, "(+2/+1)": {"VASP_eV": 1.77, "dft_eV": 1.78, "difference_as_percent_of_the_gap": 0.2}, "(+1/0)": {"VASP_eV": 3.53, "dft_eV": 3.54, "difference_as_percent_of_the_gap": 0.2}, "(0/−1)": {"VASP_eV": 4.29, "dft_eV": 4.29, "difference_as_percent_of_the_gap": -0.2}}, "formation_energy_from_the_elements_in_mid_gap": {"VASP_eV": 4.08, "dft_eV": 4.0, "difference_as_percent": -1.9}, "search_by_charge": {"+3": "It found no state more than 0.05 eV lower.", "+2": "It found no state more than 0.05 eV lower.", "+1": "It found no state more than 0.05 eV lower.", "0": "It found no state more than 0.05 eV lower.", "−1": "It found no state more than 0.05 eV lower."}}, "g0w0": {"method": "Our DFT code ran G₀W₀ from r²SCAN, without spin–orbit coupling, on the host's own cell, with a k-mesh of 3×3×3, and on the defect's closed shells, with the supercell's 64 sites and one k-point. A closed shell's quasiparticle gives the level with the atoms held, and our own code corrects that for the cell's size, taking its charge as a point. VASP's energy of the relaxation that follows is added where an electron leaves, and subtracted where one arrives. A level that takes several electrons at once is the mean of its steps. These levels weren't converged in the cell's size or checked against measurements, and a d or f level can depend strongly on the functional from which G₀W₀ starts.", "host's_gap_eV": 5.17, "levels": {"(+3/+2)": {"r²SCAN's_level_as_percent_of_HSE06's_gap": 25, "G₀W₀'s_level_above_its_valence_band_eV": 1.22, "as_percent_of_its_gap": 24, "steps": [{"from_charge": 3, "to_charge": 2, "G₀W₀'s_level_with_the_atoms_held_eV": 1.79, "r²SCAN's_relaxation_energy_eV": 0.63, "change_in_a_larger_supercell_eV": 0.06}]}}}}, "HSE06": {"method": {"name": "HSE06 supercell at one k-point, with the atoms relaxed from where r²SCAN left them after a search in PBEsol, and corrected for its size, with r²SCAN's changes of energy in a larger supercell of 128 atoms", "program": "Our DFT code, after the semilocal runs in VASP 6.6.1, with our own scripts for the search, the relaxations and the size correction", "known_error": "As it's run here, against 33 measured levels of 4d and 5d metals on a site (21 in Si or Ge), this method was 0.12 eV off on average, or 10% of the gap (32% at worst), and mostly too high, where guessing mid-gap is 26% off. Any that it didn't find in the gap (6) count as at its edge. That passed our mark. The tests of the method as it's run here weren't blind: the calculation, and our rules for which values count, were refined after results on those cases had been seen, though nothing was fitted to them."}, "values": {"host_band_gap_eV": 4.54, "stable_charges": [3, 2, 1, 0, -1], "transition_levels": [{"charges": "+3/+2", "above_valence_band_eV": 0.93, "below_conduction_band_eV": 3.61}, {"charges": "+2/+1", "above_valence_band_eV": 1.59, "below_conduction_band_eV": 2.95}, {"charges": "+1/0", "above_valence_band_eV": 3.38, "below_conduction_band_eV": 1.16}, {"charges": "0/-1", "above_valence_band_eV": 4.14, "below_conduction_band_eV": 0.4}], "capture_of_a_carrier": {"charge_before": 2, "captures": "electron", "zero_phonon_line_eV": 2.95, "relaxation_energy_eV": 0.71, "mean_phonon_energy_meV": 94, "huang_rhys_factor": 7.6, "classical_barrier_to_nonradiative_capture_eV": 1.76, "emission_peak_if_radiative_eV": 2.24, "emission_width_at_300_K_eV": 0.62}}}, "DD-RSH-CAM": {"method": {"name": "DD-RSH-CAM supercell at one k-point, with the atoms relaxed from where r²SCAN left them after a search in PBEsol, and corrected for its size, with r²SCAN's changes of energy in a larger supercell of 128 atoms", "program": "Our DFT code, after the semilocal runs in VASP 6.6.1, with our own scripts for the search, the relaxations and the size correction", "known_error": "As it's run here, against 31 measured levels of 4d and 5d metals on a site (21 in Si or Ge), this method was 0.17 eV off on average, or 13% of the gap (32% at worst), and mostly too high, where guessing mid-gap is 25% off. Any that it didn't find in the gap (6) count as at its edge. That passed our mark. It gave no value for 2 more. The tests of the method as it's run here weren't blind: the calculation, and our rules for which values count, were refined after results on those cases had been seen, though nothing was fitted to them."}, "values": {"host_band_gap_eV": 5.22, "stable_charges": [3, 2, 1, 0, -1], "transition_levels": [{"charges": "+3/+2", "above_valence_band_eV": 1.3, "below_conduction_band_eV": 3.91}, {"charges": "+2/+1", "above_valence_band_eV": 1.92, "below_conduction_band_eV": 3.29}, {"charges": "+1/0", "above_valence_band_eV": 3.83, "below_conduction_band_eV": 1.38}, {"charges": "0/-1", "above_valence_band_eV": 4.59, "below_conduction_band_eV": 0.63}], "capture_of_a_carrier": {"charge_before": 2, "captures": "electron", "zero_phonon_line_eV": 3.29, "relaxation_energy_eV": 0.75, "mean_phonon_energy_meV": 96, "huang_rhys_factor": 7.8, "classical_barrier_to_nonradiative_capture_eV": 2.16, "emission_peak_if_radiative_eV": 2.54, "emission_width_at_300_K_eV": 0.65}}}}, "agreement": "The functionals r²SCAN, HSE06 and DD-RSH-CAM agree that this defect can turn positive (a donor level) or negative (an acceptor level), and that it is stable at a charge of +3, +2, +1, 0 and −1. A level counts here however deep it is, and needn't dope the crystal. Of the levels that can be compared, (0/−1) differs most: r²SCAN, HSE06 and DD-RSH-CAM put it 95%, 91% and 88% of the way up their gaps, and differ by 7% of the gap. These results aren't independent: the hybrids start from r²SCAN's structures and spins, or from each other's, and try no other charge, and r²SCAN takes HSE06's band edges.", "formation_energy_from_the_elements_in_mid_gap": {"about": "The guest comes from its element at 0 K, and any atom that it replaces returns to its own, so no compound limits their chemical potentials. The Fermi level is in the middle of HSE06's gap, and each method has its own lowest charge there. The elements have r²SCAN's structures and magnetic orders in each method, but for weak moments and moves worth under 0.05 eV, and any change that r²SCAN found in a larger supercell is added in each. Unless it's noted otherwise, the r²SCAN and rev-vdW-DF2 values are VASP's, shifted by our DFT code's difference from it on single points in r²SCAN. The HSE06 value comes from the same code and supercells as its levels, with no dispersion forces. The rev-vdW-DF2 value comes from single points in VASP on r²SCAN's structures and spins, at each charge within 0.5 eV of the lowest in r²SCAN. HSE06's and rev-vdW-DF2's formation energies haven't been checked against measurements. HSE06's value rests on elemental Mo, and a hybrid is poorly suited to a metal with partly filled d bands.", "r²SCAN": {"program": "VASP, shifted towards our DFT code", "charge": 1, "energy_eV": 4.0}, "HSE06": {"program": "our DFT code", "charge": 1, "energy_eV": 3.96, "by_charge_with_fermi_level_at_valence_band_top_eV": {"+3": -0.83, "+2": 0.1, "+1": 1.69, "0": 5.07, "−1": 9.21}}, "rev-vdW-DF2": {"program": "VASP, shifted towards our DFT code", "charge": 1, "energy_eV": 4.33}, "agreement": {"on_the_sign": "they agree", "spread_eV": 0.37, "spread_as_percent_of_the_mean_size": 9}}, "explaining_quantities": {"about": "These are for the first supercell, and the charges that came out stable, except those whose energy is only an estimate. Each functional relaxes from the last one's structure, and stops once it's predicted to gain under 8 meV more (16 in r²SCAN, after its first step), so distances may be a few hundredths of an Å off its own minimum, or still the last one's. One k-point can split bonds that should be equal, by as much as 6% for a soft centre in a narrow gap, and so a splitting of that size doesn't show a real distortion. A guest's move off its site may be false too. Orbitals are Kohn–Sham ones at the supercell's one k-point, which misses the band edges, and count from that functional's own valence-band top with no correction for the cell's charge, so they aren't transition levels. The nearest atoms needn't all be bonded.", "host_band_edges_on_r²SCAN's_structure_with_the_mean_potentials_aligned": {"r²SCAN": {"valence_band_top_eV": 0.0, "conduction_band_bottom_eV": 3.81}, "HSE06": {"valence_band_top_eV": -0.63, "conduction_band_bottom_eV": 3.9}}, "host_static_permittivity_in_r²SCAN_principal_values": [8.3, 8.3, 9.5], "r²SCAN": {"moments_and_shares": "within VASP's atomic spheres", "nearest_atoms_of_the_replaced_atom_Å": {"N": [1.88, 1.89, 1.92, 1.93]}, "by_charge": {"+3": {"nearest_atoms_Å": {"N": [1.86, 1.87, 1.89, 1.9]}, "guest_off_its_site_Å": 0.05, "largest_move_of_a_host_atom_Å": 0.12, "the_cell's_moment_μB": 0, "highest_filled_orbital": {"eV": -0.3, "percent_on_the_guest": 0}, "lowest_empty_orbital": {"eV": 1.73, "percent_on_the_guest": 72}}, "+2": {"nearest_atoms_Å": {"N": [1.91, 1.94, 1.96, 1.97]}, "guest_off_its_site_Å": 0.08, "largest_move_of_a_host_atom_Å": 0.09, "the_cell's_moment_μB": 1, "moment_on_the_guest_μB": 0.8, "highest_filled_orbital": {"eV": 1.29, "percent_on_the_guest": 70}, "lowest_empty_orbital": {"eV": 1.9, "percent_on_the_guest": 72}}, "+1": {"nearest_atoms_Å": {"N": [2.0, 2.01, 2.01, 2.04]}, "guest_off_its_site_Å": 0.15, "largest_move_of_a_host_atom_Å": 0.15, "the_cell's_moment_μB": 2, "moment_on_the_guest_μB": 1.6, "highest_filled_orbital": {"eV": 1.58, "percent_on_the_guest": 72}, "lowest_empty_orbital": {"eV": 3.38, "percent_on_the_guest": 70}}, "0": {"is_settled": false, "nearest_atoms_Å": {"N": [2.05, 2.08, 2.09, 2.14]}, "guest_off_its_site_Å": 0.13, "largest_move_of_a_host_atom_Å": 0.24, "the_cell's_moment_μB": 3, "moment_on_the_guest_μB": 2.2, "highest_filled_orbital": {"eV": 2.72, "percent_on_the_guest": 67}, "lowest_empty_orbital": {"eV": 3.59, "percent_on_the_guest": 73}}, "-1": {"nearest_atoms_Å": {"N": [2.11, 2.14, 2.16, 2.23]}, "guest_off_its_site_Å": 0.17, "largest_move_of_a_host_atom_Å": 0.32, "the_cell's_moment_μB": 4, "moment_on_the_guest_μB": 2.8, "highest_filled_orbital": {"eV": 3.23, "percent_on_the_guest": 73}, "lowest_empty_orbital": {"eV": 3.99, "percent_on_the_guest": 69}}}}, "HSE06": {"moments_and_shares": "Hirshfeld's and Voronoi's, in our DFT code", "nearest_atoms_of_the_replaced_atom_Å": {"N": [1.88, 1.89, 1.92, 1.93]}, "by_charge": {"+3": {"nearest_atoms_Å": {"N": [1.84, 1.85, 1.87, 1.88]}, "guest_off_its_site_Å": 0.04, "largest_move_of_a_host_atom_Å": 0.12, "the_cell's_moment_μB": 0, "highest_filled_orbital": {"eV": -0.31, "percent_on_the_guest": 0}, "lowest_empty_orbital": {"eV": 2.72, "percent_on_the_guest": 53}}, "+2": {"nearest_atoms_Å": {"N": [1.89, 1.92, 1.94, 1.95]}, "guest_off_its_site_Å": 0.08, "largest_move_of_a_host_atom_Å": 0.09, "the_cell's_moment_μB": 1, "moment_on_the_guest_μB": 0.74, "highest_filled_orbital": {"eV": 1.16, "percent_on_the_guest": 50}, "lowest_empty_orbital": {"eV": 2.98, "percent_on_the_guest": 55}}, "+1": {"nearest_atoms_Å": {"N": [1.98, 1.98, 1.99, 2.02]}, "guest_off_its_site_Å": 0.15, "largest_move_of_a_host_atom_Å": 0.12, "the_cell's_moment_μB": 2, "moment_on_the_guest_μB": 1.51, "highest_filled_orbital": {"eV": 1.5, "percent_on_the_guest": 54}, "lowest_empty_orbital": {"eV": 4.36, "percent_on_the_guest": 44}}, "0": {"nearest_atoms_Å": {"N": [2.03, 2.07, 2.07, 2.11]}, "guest_off_its_site_Å": 0.1, "largest_move_of_a_host_atom_Å": 0.21, "the_cell's_moment_μB": 3, "moment_on_the_guest_μB": 2.16, "highest_filled_orbital": {"eV": 2.87, "percent_on_the_guest": 47}, "lowest_empty_orbital": {"eV": 4.59, "percent_on_the_guest": 47}}, "-1": {"nearest_atoms_Å": {"N": [2.1, 2.15, 2.17, 2.2]}, "guest_off_its_site_Å": 0.13, "largest_move_of_a_host_atom_Å": 0.32, "the_cell's_moment_μB": 4, "moment_on_the_guest_μB": 2.81, "highest_filled_orbital": {"eV": 3.25, "percent_on_the_guest": 52}, "lowest_empty_orbital": {"eV": 4.93, "percent_on_the_guest": 45}}}}, "DD-RSH-CAM": {"moments_and_shares": "Hirshfeld's and Voronoi's, in our DFT code", "nearest_atoms_of_the_replaced_atom_Å": {"N": [1.88, 1.89, 1.92, 1.94]}, "by_charge": {"+3": {"nearest_atoms_Å": {"N": [1.83, 1.84, 1.87, 1.88]}, "guest_off_its_site_Å": 0.04, "largest_move_of_a_host_atom_Å": 0.13, "the_cell's_moment_μB": 0, "highest_filled_orbital": {"eV": -0.31, "percent_on_the_guest": 0}, "lowest_empty_orbital": {"eV": 3.68, "percent_on_the_guest": 53}}, "+2": {"nearest_atoms_Å": {"N": [1.88, 1.91, 1.94, 1.94]}, "guest_off_its_site_Å": 0.07, "largest_move_of_a_host_atom_Å": 0.09, "the_cell's_moment_μB": 1, "moment_on_the_guest_μB": 0.77, "highest_filled_orbital": {"eV": 0.96, "percent_on_the_guest": 47}, "lowest_empty_orbital": {"eV": 3.89, "percent_on_the_guest": 55}}, "+1": {"nearest_atoms_Å": {"N": [1.98, 1.98, 1.99, 2.01]}, "guest_off_its_site_Å": 0.13, "largest_move_of_a_host_atom_Å": 0.11, "the_cell's_moment_μB": 2, "moment_on_the_guest_μB": 1.55, "highest_filled_orbital": {"eV": 1.27, "percent_on_the_guest": 50}, "lowest_empty_orbital": {"eV": 5.27, "percent_on_the_guest": 43}}, "0": {"nearest_atoms_Å": {"N": [2.03, 2.08, 2.08, 2.1]}, "guest_off_its_site_Å": 0.08, "largest_move_of_a_host_atom_Å": 0.21, "the_cell's_moment_μB": 3, "moment_on_the_guest_μB": 2.23, "highest_filled_orbital": {"eV": 2.85, "percent_on_the_guest": 48}, "lowest_empty_orbital": {"eV": 5.53, "percent_on_the_guest": 46}}, "-1": {"nearest_atoms_Å": {"N": [2.11, 2.15, 2.16, 2.25]}, "guest_off_its_site_Å": 0.09, "largest_move_of_a_host_atom_Å": 0.32, "the_cell's_moment_μB": 4, "moment_on_the_guest_μB": 2.92, "highest_filled_orbital": {"eV": 3.17, "percent_on_the_guest": 51}, "lowest_empty_orbital": {"eV": 5.88, "percent_on_the_guest": 40}}}}}, "structure": {"host": {"relaxed_in": "r²SCAN", "relaxed_by": "our DFT code", "cell": {"a": 10.17, "b": 6.315, "c": 7.464, "beta": 132.77}, "sites": [["In", "2a", 0, 0, 0], ["Al", "2a", 0.0872, 0, 0.6678], ["Al", "2a", 0.5008, 0, 0.0076], ["Al", "2a", 0.5767, 0, 0.6676], ["Al", "4b", 0.2497, 0.2528, 0.5039], ["Al", "4b", 0.3373, 0.2498, 0.1753], ["N", "2a", 0.2086, 0, 0.0022], ["N", "2a", 0.277, 0, 0.6695], ["N", "2a", 0.6919, 0, 0.0059], ["N", "2a", 0.7506, 0, 0.6437], ["N", "4b", 0.0273, 0.2674, 0.1858], ["N", "4b", 0.439, 0.2528, 0.5054]], "starting_structure": "an ordered model of a disordered alloy, made by putting other elements into a structure from the Materials Project or the Crystallography Open Database and relaxing it with the learned potential PET-OMat"}, "defect_in_r²SCAN": {"supercell_vectors_Å": [[-5.07, 6.315, 5.478], [5.07, 6.315, -5.478], [-5.1, 6.315, -5.481]], "the_16_nearest_atoms_from_the_guest_by_charge_Å": {"+3": [["N", 1.85, -0.1, 0.05], ["N", -0.39, -1.57, -0.93], ["N", -0.58, 0.01, 1.8], ["N", -0.56, 1.56, -0.93], ["N", -3.12, 0.09, 0.05], ["Al", -2.6, 0.0, 1.82], ["Al", 0.12, 1.66, 2.75], ["Al", 2.61, -0.01, 1.88], ["Al", -2.64, 1.59, -0.94], ["Al", 0.01, -1.66, 2.76], ["In", -2.6, -1.62, -0.99], ["Al", 2.61, -1.65, -0.97], ["Al", 0.08, 3.23, 0.04], ["Al", 0.06, -3.24, 0.04], ["Al", -0.01, 1.58, -2.87], ["In", 2.65, 1.64, -1.01]], "+2": [["N", -0.34, -1.61, -0.96], ["N", 1.93, -0.11, 0.07], ["N", -0.57, 0.05, 1.87], ["N", -0.57, 1.64, -0.92], ["N", -3.07, 0.12, 0.07], ["Al", -2.54, 0.03, 1.85], ["In", -2.54, -1.6, -0.97], ["Al", -2.57, 1.62, -0.93], ["Al", 0.03, -1.61, 2.76], ["Al", 2.62, 0.0, 1.87], ["Al", 0.15, 1.65, 2.76], ["Al", 0.09, -3.22, 0.04], ["Al", 2.63, -1.61, -0.94], ["Al", 0.1, 3.23, 0.04], ["Al", 0.01, 1.61, -2.83], ["Al", 0.13, -1.57, -2.85]], "+1": [["N", -0.52, 1.65, -1.0], ["N", -0.29, -1.71, -1.0], ["N", -0.53, -0.03, 1.94], ["N", 2.03, -0.17, 0.05], ["N", -2.98, 0.06, 0.05], ["Al", -2.46, -0.03, 1.84], ["Al", -2.49, 1.57, -0.95], ["In", -2.43, -1.67, -1.0], ["Al", 0.21, 1.57, 2.74], ["Al", 0.16, 3.18, 0.01], ["Al", 0.1, -1.66, 2.75], ["Al", 2.68, -0.07, 1.82], ["Al", 0.08, 1.56, -2.85], ["Al", 0.17, -3.26, 0.01], ["In", 2.71, 1.53, -0.97], ["Al", 2.66, -1.66, -0.94]], "0, not settled": [["N", 2.03, -0.25, -0.02], ["N", -0.66, -0.06, 1.97], ["N", -0.65, 1.65, -1.1], ["N", -0.34, -1.8, -1.11], ["Al", 0.12, 1.52, 2.64], ["Al", 0.06, 3.07, -0.05], ["N", -3.1, 0.02, -0.01], ["Al", -2.55, -0.07, 1.78], ["Al", 2.61, -0.11, 1.76], ["Al", -2.57, 1.52, -1.02], ["In", -2.45, -1.69, -1.05], ["In", 2.6, 1.48, -1.03], ["Al", -0.01, -1.69, 2.69], ["Al", -0.02, 1.51, -2.9], ["Al", 2.59, -1.72, -1.02], ["Al", 0.08, -3.29, -0.08]], "-1": [["N", 2.09, -0.31, 0.01], ["N", -0.66, -0.14, 2.03], ["N", -0.69, 1.67, -1.18], ["N", -0.37, -1.88, -1.13], ["Al", 0.12, 1.45, 2.62], ["Al", 0.05, 2.99, -0.06], ["Al", -2.52, -0.13, 1.79], ["N", -3.1, -0.01, 0.0], ["In", 2.58, 1.42, -1.02], ["Al", -2.56, 1.49, -1.03], ["Al", 2.62, -0.17, 1.76], ["In", -2.45, -1.72, -1.04], ["Al", 0.01, -1.74, 2.66], ["Al", -0.03, 1.46, -2.9], ["Al", 2.59, -1.76, -1.01], ["Al", 0.07, -3.32, -0.08]]}}}, "notes": {"on all the methods": ["Charges from +3 to −3 were calculated, in a supercell of 64 atoms whose images lie 9.8 Å apart. There, at one mean-value k-point, away from Γ, VASP relaxed 173 defect structures with PBEsol, and then, with r²SCAN, the best at each charge that the defect held. A relaxation stops, often at its first step in the second functional, once it is predicted to gain under 4 meV more in the first or 8 meV in the second (16 after its first step), and that gain is counted. One that runs out of steps may have up to 50 meV left. The size correction (after Kumagai and Oba) uses a static permittivity of 8.3 to 9.5 by axis. Of the structures in PBEsol, 32 began from random distortions on the reported site, at charges of +3, +2, +1, 0, −1 and −2. Where PBEsol left other forms near the best there, the lowest few were relaxed in r²SCAN too. That stage, with its finds carried to nearby charges, lowered the first supercell's own state by 0.10 eV at −2. Afterwards the best structure on the reported site was relaxed again in r²SCAN with another net moment: 4 μB at −1. Such starting structures were picked by the spins that a hybrid or a second code had found in a first pass, by close d orbitals, or by the next charge's new spin. That gave a lower state, in the first supercell by 0.25 eV at −1 (from 2 to 4 μB). Each of three sites of Al had its own search through the charges. The numbers here are for the site Al5, on which the defect costs least in r²SCAN, to within 0.05 eV, at a charge of 0. Of the five sites that Al has, only three were calculated.", "The levels on the other sites are only for information, and are from r²SCAN's energies in the first supercell, counted from HSE06's valence-band top. On Al4 it costs 0.07 eV more in mid-gap, and has (+3/+2) at 1.09 eV; (+2/+1) at 1.93 eV; (+1/0) at 3.62 eV; (0/−1) at 4.22 eV. On Al1 it costs 0.07 eV more in mid-gap, and has (+3/+2) at 1.04 eV; (+2/+1) at 1.72 eV; (+1/0) at 3.50 eV; (0/−2) at 4.45 eV.", "Only the nearest neighbours are listed, so longer bonds may be left out.", "An element's sites are numbered in the order in which the structure lists them.", "Every value leaves out spin–orbit coupling, which in r²SCAN hardly changes the host's gap.", "The host was relaxed with its symmetry kept. On a coarser k-mesh that both codes took, VASP's gap with the supercell's PAW files differs from our DFT code's in HSE06 by −0.011 eV (−0.2%), and in DD-RSH-CAM by −0.041 eV (−0.8%). The conduction-band bottom is set by our DFT code's gap, so depths below it from VASP's cells would change by as much against VASP's own.", "DD-RSH-CAM's share of exact exchange comes from the electronic permittivity in r²SCAN, and wasn't made self-consistent. Fitted to the screening in the random-phase approximation on r²SCAN's bands, its inverse range is 1.43 Å⁻¹.", "The search can still miss a lower structure. In 91 settled defects of a random sample, twelve further random starting structures at each charge that they held lowered the least energy at some Fermi level by over 0.1 eV in 11, in r²SCAN's first supercell. The median of those falls was 0.4 eV (17% of the gap), and the largest 1.9 eV. Counting unstable charges too, 27 of 424 states fell by over 0.1 eV. This record's values include no such further random structures.", "At a charge of −2, the stage with random starts replaced the search's earlier state, for a gain of under 0.5 eV. That earlier state didn't go on to any larger supercell or hybrid, where it could be the lower. ", "To scale any error here, 0.1 eV is 2.2% of this crystal's gap in HSE06. The tests and other runs of ours that the methods' notes cite mostly used earlier builds of the programs."], "on r²SCAN": ["Aligned by the mean electrostatic potential, HSE06's valence-band top lies 0.63 eV below r²SCAN's, and its conduction-band bottom 0.09 eV above r²SCAN's, whose gap is 3.81 eV with the supercell's settings. Unless it is said below, a deep level stays put while those edges move, so its depth changes by that edge's shift.", "With r²SCAN, VASP also relaxed the states that are stable or nearly so in a larger supercell, of 128 atoms whose images lie 12.0 Å apart, and corrected them likewise. That changed their energies by −0.06 eV at +3, −0.01 eV at +2, +0.01 eV at +1, −0.01 eV at 0, +0.03 eV at −1 and +0.14 eV at −2. The results include those changes, while the structures and the relaxation that follows a capture are the first cell's. Any other charge takes the change of the nearest one that was repeated. Counting from the valence-band top, the first cell alone gave (+3/+2) at 1.09 eV; (+2/+1) at 1.76 eV; (+1/0) at 3.54 eV; (0/−1) at 4.26 eV.", "At a charge of +3, it has 4 N at 1.86 to 1.90 Å, where Al had 4 N at 1.88 to 1.93 Å. At a charge of +2, with one unpaired electron and 88% of the atoms' spin on one Mo, it has 4 N at 1.91 to 1.97 Å, where Al had 4 N at 1.88 to 1.93 Å. At a charge of +1, with two unpaired electrons and 90% of the atoms' spin on one Mo, it has 4 N at 2.00 to 2.04 Å, where Al had 4 N at 1.88 to 1.93 Å. At a charge of 0, with three unpaired electrons and 88% of the atoms' spin on one Mo, it has 4 N at 2.05 to 2.14 Å, where Al had 4 N at 1.88 to 1.93 Å. At a charge of −1, with four unpaired electrons and 88% of the atoms' spin on one Mo, it has 4 N at 2.11 to 2.23 Å, where Al had 4 N at 1.88 to 1.93 Å.", "By these energies the crystal can't form from N₂ at 1000 K and 1 bar (−1.03 eV for N), so, of the growths that its competing phases allow, the one that needs the least of that gas is taken, whether or not it is the best. These energies put the crystal 45 meV per atom above its competing phases of other formulas, so it is taken as level with them, which narrows the chemical potentials' range or fixes them.", "At a charge of +2 the defect can capture an electron from the conduction-band bottom, which frees 2.76 eV. The atoms then move, by 1.3 amu^½ Å in mass-weighted distance, and give 0.63 eV to phonons, so the emission peaks at 2.13 eV. Of that relaxation, 0.23 eV is the correction for the cell's size, mostly for the ions' polarisation beyond it. The motion and its forces are only those within the cell. By the forces that set off that motion, the phonons' mean energy is 89 meV, and so the Huang–Rhys factor is 7.0. That makes the band 0.56 eV wide at half its height in the cold, and 0.57 eV at 300 K. The two states' parabolas cross 1.8 eV up, which is the classical barrier to capture without light. Any error in HSE06's gap passes into these energies. Stiff modes rule the phonons' mean energy, so the Huang–Rhys factor is a lower bound. This isn't the light of a transition within Mo's own d or f shells, which wasn't calculated. In our tests of an earlier version of this method in GaN, emission peaks were 0.15 to 0.9 eV too low, or 4 to 26% of its gap.", "Where Mo has a partly filled d or f shell, its levels are less sure, since r²SCAN misplaces such a shell. The spin isn't settled, since in the first supercell, with one unpaired electron the charge of 0 lies only about 0.13 eV higher than with three.", "With the Fermi level at the valence-band top, the formation energy is 18.08 eV at a charge of −3. By these runs that charge is never stable, and in a larger cell the defect may not keep it.", "With the Fermi level less than 1.04 eV above the valence-band top its energy is below zero, so it would form until it had pushed the Fermi level back.", "The size correction reaches 2.6 eV in the first supercell, so the energy at a charge of +3 is less sure. HSE06 often makes so wide a gap too narrow, by a few tenths of an eV or, in the widest, by over 2 eV, so levels may lie further from one edge or both than is given, and one just inside the true gap may be missed. The edges' error also passes into the formation energies of charged states, and of those with a shallow or localised carrier.", "The chemical potentials rest on energies at 0 K in r²SCAN, by our DFT code, of the elements, the host and any competing phases, each relaxed within its symmetry and searched for lower magnetic states in small cells. Those phases were picked from lists of known and predicted crystals by earlier calculations and learned potentials' estimates, so one may have been missed. Unmeasured cells that seem to be only the host with a little of the guest weren't counted.", "The potentials depend on a compound of which our lists have no measured structure. If it isn't really so stable, the defect would usually cost less."], "on HSE06": ["Our DFT code then relaxed the perfect cell and eleven of the defect's structures in HSE06, on the same lattice. The perfect cell's atoms moved by up to 0.01 Å, which gained 0.01 eV, and the defect's structures were given the same moves beforehand. The valence-band top and the gap of 4.54 eV are HSE06's by our DFT code for the crystal's own cell, whose atoms were relaxed likewise, but on a k-mesh and with its symmetry kept. That widened the gap by 0.01 eV.", "At each structure's end our DFT code searched for a lower electronic state, with the net spin free. The atoms were held in that search, so it can miss a state that is lower only once they have moved. For the states that count it found none more than 0.03 eV lower.", "With r²SCAN, VASP also relaxed the states that are stable or nearly so in a larger supercell, of 128 atoms whose images lie 12.0 Å apart, and corrected them likewise. That changed their energies by −0.06 eV at +3, −0.01 eV at +2, +0.01 eV at +1, −0.01 eV at 0, +0.03 eV at −1 and +0.14 eV at −2. HSE06 wasn't run in that cell, and its energies at those charges are given the same changes. Any other charge takes the change of the nearest one that was repeated.", "As the Fermi level rises through the gap, the defect's charge goes from +3 to +2, then +1, then 0, then −1. (+3/+2) lies 0.93 eV above the valence-band top and 3.61 eV below the conduction-band bottom. (+2/+1) lies 1.59 eV above the valence-band top and 2.95 eV below the conduction-band bottom. (+1/0) lies 3.38 eV above the valence-band top and 1.16 eV below the conduction-band bottom. (0/−1) lies 4.14 eV above the valence-band top and 0.40 eV below the conduction-band bottom.", "Counting from the valence-band top, the study from r²SCAN's energies, in HSE06's gap of 4.53 eV on r²SCAN's structure, has (+3/+2) at 1.15 eV; (+2/+1) at 1.77 eV; (+1/0) at 3.53 eV; (0/−1) at 4.29 eV.", "At a charge of +3, it has 4 N at 1.84 to 1.88 Å, where Al had 4 N at 1.89 to 1.93 Å. At a charge of +2, with one unpaired electron and 74% of the atoms' spin on one Mo, it has 4 N at 1.89 to 1.95 Å, where Al had 4 N at 1.89 to 1.93 Å. At a charge of +1, with two unpaired electrons and 76% of the atoms' spin on one Mo, it has 4 N at 1.98 to 2.02 Å, where Al had 4 N at 1.89 to 1.93 Å. At a charge of 0, with three unpaired electrons and 72% of the atoms' spin on one Mo, it has 4 N at 2.03 to 2.11 Å, where Al had 4 N at 1.89 to 1.93 Å. At a charge of −1, with four unpaired electrons and 70% of the atoms' spin on one Mo, it has 4 N at 2.10 to 2.20 Å, where Al had 4 N at 1.89 to 1.93 Å.", "The defect's own relaxation in HSE06 gained 0.04 eV at +3, 0.03 eV at +2, 0.03 eV at +1, 0.02 eV at 0, 0.02 eV at −1, 0.05 eV at −2 and 0.04 eV at −3.", "At a charge of +2 the defect can capture an electron from the conduction-band bottom, which frees 2.95 eV. The atoms then move, by 1.2 amu^½ Å in mass-weighted distance, and give 0.71 eV to phonons, so the emission peaks at 2.24 eV. Of that relaxation, 0.23 eV is the correction for the cell's size, mostly for the ions' polarisation beyond it. The motion and its forces are only those within the cell. By the forces that set off that motion, the phonons' mean energy is 94 meV, and so the Huang–Rhys factor is 7.6. That makes the band 0.61 eV wide at half its height in the cold, and 0.62 eV at 300 K. The two states' parabolas cross 1.8 eV up, which is the classical barrier to capture without light. Any error in HSE06's gap passes into these energies. Stiff modes rule the phonons' mean energy, so the Huang–Rhys factor is a lower bound. This isn't the light of a transition within Mo's own d or f shells, which wasn't calculated. This hybrid's light, as it's calculated here, wasn't checked against measurement.", "Where Mo has a partly filled d or f shell, its levels are less sure, since its starting structures and spins come from semilocal functionals, and a hybrid too can misplace such a shell.", "HSE06 often makes so wide a gap too narrow, by a few tenths of an eV or, in the widest, by over 2 eV, so levels may lie further from one edge or both than is given, and one just inside the true gap may be missed."], "on DD-RSH-CAM": ["Our DFT code then relaxed the perfect cell and eleven of the defect's structures in DD-RSH-CAM, on the same lattice. The perfect cell's atoms moved by up to 0.01 Å, which gained 0.01 eV, and the defect's structures were given the same moves beforehand. The valence-band top and the gap of 5.22 eV are DD-RSH-CAM's by our DFT code for the crystal's own cell, whose atoms were relaxed likewise, but on a k-mesh and with its symmetry kept. That widened the gap by 0.01 eV. DD-RSH-CAM's share of exact exchange falls from 100% at short range to 22% at long range, which is the inverse of the crystal's electronic permittivity, and is half way between at 0.3 Å.", "At each structure's end our DFT code searched for a lower electronic state, with the net spin free. The atoms were held in that search, so it can miss a state that is lower only once they have moved. For the states that count it found none more than 0.03 eV lower.", "With r²SCAN, VASP also relaxed the states that are stable or nearly so in a larger supercell, of 128 atoms whose images lie 12.0 Å apart, and corrected them likewise. That changed their energies by −0.06 eV at +3, −0.01 eV at +2, +0.01 eV at +1, −0.01 eV at 0, +0.03 eV at −1 and +0.14 eV at −2. DD-RSH-CAM wasn't run in that cell, and its energies at those charges are given the same changes. Any other charge takes the change of the nearest one that was repeated.", "As the Fermi level rises through the gap, the defect's charge goes from +3 to +2, then +1, then 0, then −1. (+3/+2) lies 1.30 eV above the valence-band top and 3.91 eV below the conduction-band bottom. (+2/+1) lies 1.92 eV above the valence-band top and 3.29 eV below the conduction-band bottom. (+1/0) lies 3.83 eV above the valence-band top and 1.38 eV below the conduction-band bottom. (0/−1) lies 4.59 eV above the valence-band top and 0.63 eV below the conduction-band bottom.", "Counting from the valence-band top, the study from r²SCAN's energies, in HSE06's gap of 4.5 eV, has (+3/+2) at 1.15 eV; (+2/+1) at 1.77 eV; (+1/0) at 3.53 eV; (0/−1) at 4.29 eV. That puts (+3/+2) 3.38 eV, (+2/+1) 2.76 eV, (+1/0) 1.00 eV and (0/−1) 0.24 eV below HSE06's conduction-band bottom.", "At a charge of +3, it has 4 N at 1.83 to 1.88 Å, where Al had 4 N at 1.88 to 1.94 Å. At a charge of +2, with one unpaired electron and 77% of the atoms' spin on one Mo, it has 4 N at 1.88 to 1.94 Å, where Al had 4 N at 1.88 to 1.94 Å. At a charge of +1, with two unpaired electrons and 77% of the atoms' spin on one Mo, it has 4 N at 1.98 to 2.01 Å, where Al had 4 N at 1.88 to 1.94 Å. At a charge of 0, with three unpaired electrons and 74% of the atoms' spin on one Mo, it has 4 N at 2.03 to 2.10 Å, where Al had 4 N at 1.88 to 1.94 Å. At a charge of −1, with four unpaired electrons and 73% of the atoms' spin on one Mo, it has 4 N at 2.11 to 2.25 Å, where Al had 4 N at 1.88 to 1.94 Å.", "The defect's own relaxation in DD-RSH-CAM gained 0.07 eV at +3, 0.05 eV at +2, 0.04 eV at +1, 0.03 eV at 0, 0.06 eV at −1, 0.08 eV at −2 and 0.07 eV at −3.", "At a charge of +2 the defect can capture an electron from the conduction-band bottom, which frees 3.29 eV. The atoms then move, by 1.1 amu^½ Å in mass-weighted distance, and give 0.75 eV to phonons, so the emission peaks at 2.54 eV. Of that relaxation, 0.23 eV is the correction for the cell's size, mostly for the ions' polarisation beyond it. The motion and its forces are only those within the cell. By the forces that set off that motion, the phonons' mean energy is 96 meV, and so the Huang–Rhys factor is 7.8. That makes the band 0.63 eV wide at half its height in the cold, and 0.65 eV at 300 K. The two states' parabolas cross 2.2 eV up, which is the classical barrier to capture without light. Any error in DD-RSH-CAM's gap passes into these energies. Stiff modes rule the phonons' mean energy, so the Huang–Rhys factor is a lower bound. This isn't the light of a transition within Mo's own d or f shells, which wasn't calculated. This hybrid's light, as it's calculated here, wasn't checked against measurement.", "Where Mo has a partly filled d or f shell, its levels are less sure, since its starting structures and spins come from semilocal functionals, and a hybrid too can misplace such a shell."]}, "run_times": ["HSE06 single point, with a search for lower states, in our DFT code, 2 runs (64 atoms): 89 to 250 s each on 8 vCPUs (AMD EPYC, Intel Xeon).", "HSE06 relaxation, with a search for lower states, in our DFT code, 12 runs (64 atoms): 68 to 2,286 s each on 8 vCPUs (AMD EPYC, Intel Xeon).", "HSE06 band edges of the host in our DFT code (16 atoms): 20 s on 16 vCPUs (AMD EPYC).", "HSE06 relaxation of the host's own cell in our DFT code (16 atoms): 82 s on 8 vCPUs (Intel Xeon).", "HSE06 band edges of the host in our DFT code (16 atoms): 69 s on 8 vCPUs (Intel Xeon).", "DD-RSH-CAM single point, with a search for lower states, in our DFT code, 2 runs (64 atoms): 201 to 261 s each on 8 vCPUs (AMD EPYC).", "DD-RSH-CAM relaxation, with a search for lower states, in our DFT code, 12 runs (64 atoms): 85 to 3,370 s each on 8 vCPUs (AMD EPYC, Intel Xeon).", "DD-RSH-CAM band edges of the host in our DFT code (16 atoms): 29 s on 16 vCPUs (AMD EPYC).", "DD-RSH-CAM relaxation of the host's own cell in our DFT code (16 atoms): 123 s on 8 vCPUs (Intel Xeon).", "DD-RSH-CAM band edges of the host in our DFT code (16 atoms): 55 s on 8 vCPUs (Intel Xeon).", "HSE06 single point of a reference in our DFT code, 2 runs (1 atoms): 12 to 58 s each on 8 vCPUs (AMD EPYC, Intel Xeon).", "r²SCAN single point, with a search for lower states, in our DFT code, 6 runs (64 atoms): 17 to 58 s each on 8 vCPUs (AMD EPYC).", "r²SCAN single point of a reference in our DFT code, 2 runs (1 atoms): 3 to 13 s each on 8 vCPUs (AMD EPYC, Intel Xeon).", "G₀W₀ of the host in our DFT code (16 atoms): 14 s on 16 vCPUs (AMD EPYC).", "G₀W₀ of a doped supercell in our DFT code (64 atoms): 28 s on 16 vCPUs (Intel Xeon)."]}